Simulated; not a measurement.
{"formula": "SrCo2Fe(PO4)3", "space_group": "Imma", "property": "lattice thermal conductivity", "of": {"temperature_K": 300}, "method": {"name": "the phonons' Boltzmann equation with three-phonon, four-phonon and isotope scattering but none by spins, and wave-like tunnelling between branches, on forces from r²SCAN+U", "program": "The DFT code, phono3py 4.13 and FourPhonon 1.3, with our own scripts for the force constants", "known_error": "Our test against measurement left out runs that failed such a check."}, "notes": ["The crystal is taken as perfectly ordered, and any mixing of its elements on one kind of site, as in a solid solution, would usually lower the conductivity, and greatly if their masses differ widely.", "The forces are those of the antiferromagnetic state that was calculated, at 0 K. Heat that the spins carry is left out, and so is their scattering of phonons. That scattering would lower the lattice's part, above all where the spins are disordered. In our test at 300 K, MnF₂, MnO and MnTe, and NiO and Fe₂O₃ with a U, came out at 0.7 to 1.4 times their measured conductivities, but Cr₂O₃ at 3.4 times.", "An element's sites are numbered in the order in which the structure lists them.", "Wavevectors q are in the reciprocal axes of the conventional cell.", "The remaining notes are on the crystal's structure and ground state.", "In our tests on oxides, the gap in r²SCAN with a U missed measured ones by 0.5 eV on average, and was about as often too wide as too narrow.", "r²SCAN+U can choose the wrong magnetic order, or give one to a crystal that really has none."], "caution": "Some of these results are doubtful; see the notes after them.", "structure": {"cell": {"a": 10.425, "b": 13.293, "c": 6.563}, "sites": [["Sr", "4e", 0, 0.25, 0.4041], ["Co", "8g", 0.25, 0.6329, 0.25], ["Fe", "4a", 0, 0, 0], ["P", "4e", 0, 0.25, 0.9102], ["P", "8g", 0.25, 0.0722, 0.25], ["O", "8h", 0, 0.1564, 0.046], ["O", "8i", 0.1172, 0.25, 0.765], ["O", "16j", 0.1386, 0.0043, 0.7957], ["O", "16j", 0.2105, 0.1359, 0.4323]], "relaxed_in": "r²SCAN+U (U = 2.3 eV on Co and 2.5 eV on Fe)", "starting_structure": "a calculated one from the Materials Cloud three-dimensional crystals database, as copied in the data set Massive Atomic Diversity"}, "values": {"conductivity_W_per_m_K": null}, "ground_state": {"method": "r²SCAN+U", "program": "dft", "energy_above_hull_meV_per_atom": 0, "magnetic_order": "antiferromagnetic"}, "notes_on_the_results": {"notes": ["The conductivity isn't settled, since the mesh of phonons is too coarse for it.", "The solution itself came to 3.83 W/(m K), as a mean over directions. That and the figures below may be far off, and count as no values. The force constants were fitted to the forces in 20 randomly displaced supercells, with Born charges found by perturbation theory with PBEsol+U, on the crystal as relaxed in that, with a U of 3.32 eV on Co and 3.5 eV on Fe.", "By direction, the solution came to 3.38 W/(m K) along a, 3.69 along b and 4.43 along c.", "The heat capacity is 2.34 MJ/(m³ K). In displacements as large as classical thermal motion's, the cubic forces are 13% of the harmonic ones. The strongest bonds set that figure, which says little of a loosely held atom. Over all the modes, most of which carry little heat, the phonons' widths are on average 1.7% of their frequencies. Four-phonon collisions make 6% of the scattering of those that carry the heat.", "Half of the heat is carried by phonons below 58 cm⁻¹, and nine tenths below 183, in a spectrum that reaches 1168 and whose widest gap runs from 657 to 870. Half is carried by free paths of over 37 nm, in modes that hold 0.41% of the heat capacity. Half is carried by phonons that are faster than 3.3 km/s, and half by those that live longer than 8.7 ps. These medians follow whichever modes still carry the heat, so more scattering can raise them.", "By frequency, in steps of 50 cm⁻¹ from zero, the shares of the heat are 36, 37, 12, 5, 2, 1 and 1%, with 4% above 350. By branch, counted from the lowest at each wavevector, the first 6 carry 34, 21, 15, 1, 2 and 1%, and the other 108 together 26%.", "These are the 8 modes with the largest shares of the heat on this mesh of 126 wavevectors, each with its number of equivalent wavevectors, its frequency, speed and lifetime, and their joint share: branch 1 at q = (0, 1/3, 0), ×2, 28 cm⁻¹, 3.3 km/s, 90 ps, 7.3%; branch 1 at q = (0, 0, 1/7), ×2, 26 cm⁻¹, 3.5 km/s, 98 ps, 7.0%; branch 2 at q = (0, 0, 1/7), ×2, 28 cm⁻¹, 3.8 km/s, 51 ps, 4.3%; branch 2 at q = (1/3, 0, 0), ×2, 41 cm⁻¹, 3.5 km/s, 33 ps, 4.1%; branch 1 at q = (1/3, 1/3, 0), ×4, 49 cm⁻¹, 3.2 km/s, 25 ps, 3.9%; branch 3 at q = (0, 1/3, 0), ×2, 58 cm⁻¹, 6.5 km/s, 12 ps, 3.7%; branch 3 at q = (0, 1/3, 1/7), ×4, 72 cm⁻¹, 5.9 km/s, 8.6 ps, 3.6%; branch 3 at q = (1/3, 0, 0), ×2, 74 cm⁻¹, 5.8 km/s, 8.8 ps, 2.9%. The modes nearest Γ also stand for the longer waves that the mesh misses, so their shares, and those of the lowest frequencies, depend on the mesh.", "It would be 6% higher without four-phonon scattering, the same with one isotope of each element, and 1% higher by relaxation times. Tunnelling between modes gives 11% of it, or 0.40 W/(m K), which is left out of the shares of the heat above. Our own correction for the longest sound waves, which phono3py's mesh samples poorly, gives 18% of the conductivity. In grains of 100 nm, whose walls scatter every phonon, it is 2.62 W/(m K), or 68% as much. Of the heat in those grains, tunnelling aside, half is carried below 74 cm⁻¹ and nine tenths below 253, and the lowest three branches carry 55%. With the bulk crystal's tunnelling, the conductivity within such a grain is 2.47 W/(m K) along a, 2.32 along b and 3.08 along c. Tunnelling isn't calculated again for the mean values without four-phonon scattering, with one isotope of each element and in grains, but is held at 0.40 W/(m K).", "By the fitted force constants, the lowest optical mode at Γ is 84 cm⁻¹, moving the atoms mostly along b, with 77% of its kinetic energy on Sr and 16% on Co; and the lowest mode of the waves that double the cell, at q = (1/2, 1/2, 0), is 68 cm⁻¹, with 29% of its kinetic energy on Sr, 29% on O (11% on O4), 24% on Co and 13% on P.", "A separate calculation of its harmonic spectrum, by frozen waves, found no imaginary mode at its own wavevectors."]}, "run_times": {"this_property": ["Drawing of randomly displaced supercells: 5 s on 4 vCPUs (Intel Xeon).", "r²SCAN+U single point, 22 runs (spin-polarised): from 2.7 min (304 atoms, 1 k-point) to 14 min (380 atoms, 2 k-points) on 16 vCPUs (AMD EPYC), summing to 2.3 h.", "r²SCAN+U single point, 2 runs (380 atoms, 2×2×2 k-mesh, spin-polarised): 17 to 19 min each on 32 vCPUs (AMD EPYC).", "PBEsol+U single point, 3 runs (76 atoms, spin-polarised): from 23 s (12 k-points) to 54 s (54 k-points) on 16 vCPUs (AMD EPYC), summing to 1.7 min.", "PBEsol+U search for the lowest filling of the orbitals (76 atoms, 4 k-points, spin-polarised, light settings): 3.0 min on 16 vCPUs (AMD EPYC).", "PBEsol+U relaxation (76 atoms, 12 k-points, spin-polarised, 6 steps): 39 s on 16 vCPUs (AMD EPYC).", "PBEsol+U single point with band energies, 2 runs (76 atoms, 54 k-points, spin-polarised): 65 s (bands at 14 k-points) and 2.4 min (bands at 40 k-points) on 16 vCPUs (AMD EPYC).", "PBEsol+U DFPT permittivity and Born charges with their ground state (76 atoms, 45 k-points, 96-point k-mesh for the field's response in a reduced basis, spin-polarised): 32 min on 32 vCPUs (Intel Xeon).", "phono3py and FourPhonon, phonon Boltzmann transport with three-phonon scattering and randomly sampled four-phonon processes, after a fit of force constants to given forces (38 atoms, 126 three-phonon q-points): 11 min on 16 vCPUs (AMD EPYC).", "Together these used 78 vCPU-hours."]}}